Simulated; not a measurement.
{"formula": "Na3Ce2AcS6", "space_group": "C2/m", "property": "magnetic ground state among collinear orders", "method": {"name": "r²SCAN+rVV10", "program": "dft", "known_error": "On compounds of Ce, Yb and the actinides in our tests, it told rightly whether a magnet has a net moment or is an antiferromagnet in 29 of 41, and gave moments to 30 of 43 that have no magnetic order."}, "notes": ["The moments are spins alone, and a site's is that within a sphere whose radius is about 0.4 of its atom's shortest bond.", "The values with spin–orbit coupling rest on a further run, with no atom moved and the spins started along c. All the others leave it out. A small change in Ce's spin doesn't show that the coupling matters little.", "r²SCAN leaves the 4f electron of trivalent Ce at the Fermi level, which can make an insulator a metal. A partly filled 4f shell has several states in r²SCAN, and a calculation can end in one that is up to 0.1 eV per atom above the lowest.", "The moment on Ce is the spin alone, without the orbital moment, which opposes the spin and is usually larger."], "caution": "Some of these results are doubtful; see the notes after them.", "structure": {"cell": {"a": 7.305, "b": 12.659, "c": 7.005, "beta": 110.35}, "sites": [["Na", "2a", 0, 0, 0], ["Na", "4g", 0, 0.332, 0], ["Ce", "4h", 0, 0.1666, 0.5], ["Ac", "2d", 0, 0.5, 0.5], ["S", "4i", 0.2368, 0, 0.7417], ["S", "8j", 0.2485, 0.1719, 0.2611]], "relaxed_in": "r²SCAN+rVV10", "starting_structure": "a calculated one from the Alexandria database"}, "values": {"magnetic_order": "antiferromagnetic", "kind_of_order_is_decided_in_this_method": false, "net_moment_μB_per_formula_unit": 0.0, "site_moments_μB": {"Ce": [0.99, -0.99]}, "with_spin_orbit": {"sizes_of_spin_moments_μB": {"Ce": 0.98}}, "without_it_on_the_same_k_points": {"sizes_of_spin_moments_μB": {"Ce": 0.99}}, "list_of_orders": [{"order": "the ground state's order (spins opposed in all of the Ce–Ce pairs at 4.22 Å and half at 7.01 Å)", "energy_meV_per_magnetic_atom": -0.2}, {"order": "parallel spins", "energy_meV_per_magnetic_atom": 0}, {"order": "spins opposed in none of the Ce–Ce pairs at 4.22 Å and all at 7.01 Å", "energy_meV_per_magnetic_atom": 0.0}, {"order": "spins opposed in 2/3 of the Ce–Ce pairs at 4.22 Å and half at 7.01 Å", "energy_meV_per_magnetic_atom": 0.1}]}, "ground_state": {"method": "r²SCAN+rVV10", "program": "dft", "energy_above_hull_meV_per_atom": 6}, "notes_on_the_results": {"notes": ["By their coarse meshes of k-points, the list's energies can be several meV off.", "The lowest orders that were compared lie within 1 meV per magnetic atom of each other, so in this method the crystal would order only below about 10 K, if at all, unless other pairs of spins couple more strongly.", "The magnetic order is undecided, since the lowest states are too close to rank with confidence. One of them has a net moment of 2.0 μB per formula unit, and the values are for another. Spins are opposed in all of the Ce–Ce pairs at 4.22 Å. The spins form alternating (010) layers, 2.1 to 4.2 Å apart.", "This is the lowest state found from 13 collinear starts. The list's distances and energies, per Ce, are from rougher runs with fewer k-points, on the structure relaxed from parallel spins. With the full k-points, and relaxed only where that promised a gain, this state lies 0.2 meV per Ce below parallel spins. Relaxing this order promised next to no gain, so its structure is the one to which the parallel start relaxed. The gap depends on the order: in r²SCAN+rVV10 and on the same k-points, another state, with a net moment of 2.0 μB per formula unit, has a gap that is 0.11 eV narrower. The list leaves out further states, from +0.1 up.", "Beside the open 4f shell of trivalent Ce, the gap in r²SCAN+rVV10 usually opens at the 4f levels, and one of this size was typically a third of HSE06's in our tests."]}}